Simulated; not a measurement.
{"formula": "YPd2CuAl4", "space_group": "R-3m", "property": "orbital make-up of the electronic states", "method": {"name": "r²SCAN, with Löwdin's projections of the states", "program": "our DFT code", "known_error": "In our tests on 61 crystals, our DFT code and VASP agreed within 0.05 eV on a centre and 1 point on a share nine times in ten, but another choice of orbitals often changes a share by 10 to 60% of itself, and typically moves a centre by 0.1 eV, or by 0.3 for an early metal's d and 0.7 for a metal's p."}, "notes": ["Our DFT code projects the states on free atoms' orbitals, made orthogonal by Löwdin's method, and our own script averages over energy, so counts and shares are approximate.", "A shell's centre is the mean energy of the middle 80% of its filled states, over all its element's atoms, and its marks are the means around their 10% and 90% points. Its count includes its share of the bonds, so a formally empty shell has one too.", "Energies are from the Fermi level, and states are counted down to −12 eV, or −17 for Y 4d and Al 3p. A shell may have gaps between its marks, so its centre is a mean and needn't be a level. Weight in a distant band can pull a mark far out, and the centre too.", "Densities of states are of both spins, and are converged to about 5%, except beside narrow peaks and in dips. Those at the Fermi level are averaged over about 0.1 eV, so beside a steep edge they take in its tail.", "The rest of the states lies in shells that aren't named, such as most elements' outer s, or in no orbital, as between the atoms. Most metals' empty p shells aren't projected on, so their neighbours' counts and shares take in part of that weight.", "The d shell of Y is wide enough to take in part of the neighbours' states, so its weight in the filled states and at the Fermi level can be too high."], "values": {"filled_shells": {"Y 4d": {"electrons_per_atom": 2.1, "centre_eV": -1.73, "lower_mark_eV": -5.3, "upper_mark_eV": -0.3}, "Pd 4d": {"electrons_per_atom": 9.3, "centre_eV": -4.07, "lower_mark_eV": -5.7, "upper_mark_eV": -2.4}, "Cu 3d": {"electrons_per_atom": 9.7, "centre_eV": -4.02, "lower_mark_eV": -5.3, "upper_mark_eV": -3.0}, "Al 3p": {"electrons_per_atom": 2.3, "centre_eV": -3.56, "lower_mark_eV": -7.7, "upper_mark_eV": -0.6}}, "states_at_the_fermi_level_per_eV_per_atom": 0.33, "mean_states_per_eV_per_atom_in_ranges_from_the_fermi_level": {"−1.5 to 0 eV": 0.46, "−0.3 to 0 eV": 0.35, "0 to 0.3 eV": 0.32, "0 to 1.5 eV": 0.28}, "shares_at_the_fermi_level_percent": {"Al 3p": 46, "Y 4d": 28, "Pd 4d": 11, "Cu 3d": 3, "the rest": 11}, "states_at_the_fermi_level_per_eV_per_atom_of_its_element": {"Y 4d": 0.75, "Pd 4d": 0.15, "Cu 3d": 0.083, "Al 3p": 0.31}}, "structure": {"cell": {"a": 4.227, "c": 25.934}, "sites": [["Y", "3a", 0, 0, 0], ["Pd", "6c", 0, 0, 0.2375], ["Cu", "3b", 0, 0, 0.5], ["Al", "6c", 0, 0, 0.1329], ["Al", "6c", 0, 0, 0.4047]], "relaxed_in": "r²SCAN", "starting_structure": "a calculated one from the Alexandria database"}, "ground_state": {"method": "r²SCAN", "program": "our DFT code", "energy_above_hull_meV_per_atom": 115, "magnetic_order": "none"}, "notes_on_the_results": {"notes": ["Within 1.5 eV of the Fermi level the density of states, per eV and atom and averaged over about 0.1 eV, is highest (0.68) at −1.20 eV. It stays above half of that from −1.43 to −0.18 eV. Within 1.5 eV of the Fermi level it is lowest (0.23) at +1.30 eV."]}, "run_times": {"this_property": ["Our DFT code, r²SCAN single point with density of states (8 atoms, 10×10×10 k-mesh, 18×18×18 k-mesh for the density of states): 24 s on 16 vCPUs (AMD EPYC)."]}}